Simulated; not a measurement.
{"property": "core-level binding energies and their shifts (XPS)", "surface": "bare monoclinic HfO₂(-111)", "species": "WF6 (tungsten hexafluoride), adsorbed whole. Its W is bonded to 1 O of the surface; 2 of its F are each bonded to 1 Hf of the surface.", "structure_from": "r²SCAN+rVV10 in our DFT code relaxed it, after a search with a learned potential. It's the lowest structure found in which the adsorbate stays whole, but the search also met a lower product of a reaction. In that functional it lies at -2.70 eV from the clean slab and the free adsorbate.", "series": ["Core levels after adsorption of compounds of W on bare monoclinic HfO₂(-111), changing the ligands", "Core levels after adsorption of the compounds MF6 on bare monoclinic HfO₂(-111), changing the central atom M", "Core levels after adsorption of WF6 on bare oxides, changing the oxide", "Core levels after adsorption of WF6 on bare HfO₂, changing its form and face", "Core levels after adsorption of WF6 on monoclinic HfO₂(-111), changing how the surface is ended"], "slab": "The slab was cut from the bulk crystal, with 3 trilayers, of which the lowest is held. Its back is bare and relaxed. Here its cell has 72 O, 36 Hf, W and 6 F in all, on 1.31 nm², which makes 0.76 of the added species per nm².", "definition": "A binding energy is the energy that takes one electron out of that atom's core shell, with the other electrons relaxed and the nuclei held, as in the main line of an X-ray photoelectron spectrum (XPS). It counts from the clean face's vacuum level, with the substrate's own lines held where they are on the clean face, as spectra are aligned in practice. A measured spectrum counts from the sample's Fermi level, and so lies several eV lower, so it's the distances between the lines here, the substrate's included, that compare with one. A shift is this line less the other, so that a positive one is a higher binding energy. Its initial-state part is the change in the depth of the shell's Kohn–Sham level without a hole, and its final-state part is the rest, which is negative where the hole is better screened. Satellites, multiplets and vibrations are left out.", "method": "Plane-wave PAW DFT in VASP 6.6.1, in r²SCAN, HSE06 and PBEsol, all on that one structure, with a cutoff of 450 eV, real-space projectors, Gaussian smearing of 0.05 eV, the Γ point, and the Coulomb kernel cut off across the vacuum. The PAW files are O, Hf_sv_GW, W_sv_GW and F. Each energy is the difference of two self-consistent total energies, with and without the hole (ΔSCF). The hole is spherical and has no spin, and the rest of the core is frozen. The runs have no spin. The electron leaves the slab. Our own classical correction turns the thin slab, with a hole in every cell, into a thick solid with one hole. It treats the hole as a charge in a layered dielectric (after Komsa and Pasquarello, Phys. Rev. Lett. 110, 095505, 2013), whose permittivity is the slab's own answer to a field in r²SCAN. With a hole the bands' fillings are held, with few or no empty bands, so VASP's warnings of too few bands and of their order are expected. The energy is minimised until a step gains under 3 meV, or for at most 16 steps (twice, if those still gain over 30), in PBEsol from the ground state's orbitals, and then in each other functional from the last one's. That aims at the state which grows out of the ground state, though where the hole pulls an empty level down, electrons can drift into it. Charges are Bader's, from critic2, and count the hole's own. They're only a rough guide to a shift, since a hole makes its atom's basin swell, and the border between two atoms of one element moves easily. So a species' gain of Bader electrons overstates what the hole draws from the slab, most of all where its atom is bonded to the surface. A bond here is a distance within about 0.4 Å of the sum of two covalent radii.", "scale": "The calculation gives only differences, so each functional is made to match one measured line of each element, which no shift depends on: W 4f7/2 at 31.4 eV from the Fermi level in tungsten (as given by the X-Ray Data Booklet), with HSE06 made to match r²SCAN on a smaller cell of it; F 1s at 694.31 eV in HF gas (as given by Beach, 1985); Hf 4f7/2 at 14.2 eV from the Fermi level in hafnium (as given by the X-Ray Data Booklet), with HSE06 made to match r²SCAN on HfCl4 gas instead; O 1s at 539.9 eV in H2O gas (as given by Ozaki et al., 2016). ", "known_errors": "Our lab check was on OH, water and small molecules on oxides, half of them on TiO₂. r²SCAN missed 14 measured shifts between two lines of one element in one sample by 0.30 eV on average, or 11% of their mean size (HSE06 by 0.31 eV and PBEsol by 0.29 eV), and by 1.1 at most, and had the right sign in 14 of the 14 of 0.2 eV or more. It missed 4 distances between lines of unlike elements by 0.34 eV on average, or 0.16% (HSE06 by 0.26 eV and PBEsol by 0.53 eV), and by 0.5 at most. That met our own marks. It had no case like this one, with such a species on this sort of substrate, so these values' errors may be larger. A transition metal's own line in a compound is less sure: r²SCAN missed 6 measured shifts of Ti, Cr, Fe and Co between gases by 0.45 eV on average, or 18% (HSE06 by 0.30 eV). The scale of W and Hf is set in a metallic crystal, and carries over to other materials less well. On such scales r²SCAN's binding energies of gases were off from measurements by -0.1 to +0.1 eV for Sn, -1.2 to -0.3 eV for Ti, -1.1 to -0.3 eV for Cr, +0.3 to +0.4 eV for Fe and +0.2 to +0.9 eV for Co (at most 0.3%), and no other element was tested. A distance between such a line and another element's has that error too, and shifts between like compounds should be surer. On the molecules by which we chose the PAW files, r²SCAN's shifts differed on average from those of all-electron PySCF, whose whole core relaxes, by 0.07 eV for W (1%; 4 molecules; 0.03 eV in the final-state part alone), 0.03 eV for F (3%; 8 molecules; 0.01 eV in the final-state part alone), 0.04 eV for Hf (2%; 3 molecules; 0.25 eV in the final-state part alone) and 0.03 eV for O (2%; 8 molecules; 0.05 eV in the final-state part alone). In tests on a few insulators and semiconductors, a line moved by 0.03 eV on average and 0.16 at most with the holes twice as far apart, at the same coverage (21 holes, in PBEsol); by 0.03 eV on average and 0.10 at most with a thicker slab (9 holes, in PBEsol); by 0.01 eV on average and 0.08 at most with a finer k-mesh (15 holes, in PBEsol); by 0.03 eV on average and 0.13 at most with a cutoff of 600 eV and exact projectors (9 holes, in r²SCAN). Between our thin slabs of one compound, the distance of the substrate's own lines from each other varies by up to about 0.4 eV (0.7 in SrTiO₃). No shift of a surface species from a free molecule was checked against measurements, and such a one also has the error of the face's vacuum level. The lines are for this coverage, and include the field of the species in the other cells. In three PBEsol tests outside metals, a quarter of the coverage moved a line by 0.14 to 0.37 eV, or 14 to 27% of the species' change to the vacuum level. A line also depends on its structure: bonds 0.02 Å shorter moved one molecule's Hf 4f by 0.22 eV.", "substrate": {"about": "Its own lines are of a hole on one atom near the clean slab's middle, which is only 4 Å under its outermost atoms, moved by their initial-state shifts to the mean of that element's atoms there.", "binding_energy_eV": {"Hf 4f7/2": {"r²SCAN": 21.57, "HSE06": 21.54, "PBEsol": 21.24}, "O 1s": {"r²SCAN": 535.48, "HSE06": 535.48, "PBEsol": 535.65}}, "standard_deviation_of_those_atoms'_levels_in_r²SCAN_eV": {"Hf": 0.1, "O": 0.33}, "electronic_permittivity_in_the_slab's_middle_in_r²SCAN": 4.5, "change_of_the_vacuum_level_from_the_clean_face's_in_r²SCAN_eV": 0.83}, "lines": [{"line": "W 4f7/2", "atom": "W1", "which_is": "W in WF6, bonded to 6 F, and to O of the surface", "atoms_like_it_with_itself": 1, "bond_lengths_ang": {"F": [1.85, 1.85, 1.86, 1.87, 2.09, 2.14], "surface O": [1.83]}, "height_over_the_clean_face's_outermost_heavy_atom_ang": 1.7, "doubt": "Its energy was slow to settle, probably as electrons drifted into a level that the hole pulls down. So every functional's value may include some or all of that transfer, and a measured line may be split, or lie higher. The functionals differ by over 1 eV, which is far more than usual.", "binding_energy_eV": {"r²SCAN": 42.56, "HSE06": 43.12, "PBEsol": 41.98}, "shifts": [{"from": "free WF6's W bonded to 6 F", "eV": {"r²SCAN": -3.31, "HSE06": -3.33, "PBEsol": -3.2}, "initial-state_part_in_r²SCAN_eV": -1.39, "final-state_part_in_r²SCAN_eV": -1.92}], "in_r²SCAN": {"bader_charge_without_and_with_the_hole_e": [3.33, 3.16], "species'_gain_of_bader_electrons_with_the_hole": 0.51, "correction_for_the_hole's_images_already_included_eV": 2.54}}, {"line": "F 1s", "atom": "F2", "which_is": "F in WF6, bonded to W, and to Hf of the surface", "atoms_like_it_with_itself": 2, "bond_lengths_ang": {"W": [2.14], "surface Hf": [2.12]}, "height_over_the_clean_face's_outermost_heavy_atom_ang": 0.6, "binding_energy_eV": {"r²SCAN": 690.26, "HSE06": 690.22, "PBEsol": 690.22}, "shifts": [{"from": "free WF6's F bonded to W", "eV": {"r²SCAN": -3.14, "HSE06": -3.23, "PBEsol": -3.12}, "initial-state_part_in_r²SCAN_eV": -1.9, "final-state_part_in_r²SCAN_eV": -1.24}], "in_r²SCAN": {"bader_charge_without_and_with_the_hole_e": [-0.73, -0.02], "species'_gain_of_bader_electrons_with_the_hole": 0.19, "range_of_the_like_atoms'_initial-state_shifts_from_this_one_eV": [0.0, 0.1], "correction_for_the_hole's_images_already_included_eV": 2.45}}, {"line": "F 1s", "atom": "F3", "which_is": "F in WF6, bonded to W", "atoms_like_it_with_itself": 4, "bond_lengths_ang": {"W": [1.87]}, "height_over_the_clean_face's_outermost_heavy_atom_ang": 2.0, "binding_energy_eV": {"r²SCAN": 690.38, "HSE06": 690.42, "PBEsol": 690.35}, "shifts": [{"from": "free WF6's F bonded to W", "eV": {"r²SCAN": -3.02, "HSE06": -3.03, "PBEsol": -2.99}, "initial-state_part_in_r²SCAN_eV": -1.73, "final-state_part_in_r²SCAN_eV": -1.29}], "in_r²SCAN": {"bader_charge_without_and_with_the_hole_e": [-0.59, 0.05], "species'_gain_of_bader_electrons_with_the_hole": 0.22, "range_of_the_like_atoms'_initial-state_shifts_from_this_one_eV": [-0.04, 0.24], "correction_for_the_hole's_images_already_included_eV": 2.67}}, {"line": "Hf 4f7/2", "atom": "Hf4", "which_is": "surface Hf bonded to 6 O, and to F of the species", "atoms_like_it_with_itself": 2, "bond_lengths_ang": {"O": [2.09, 2.12, 2.12, 2.14, 2.16, 2.21], "species F": [2.12]}, "height_over_the_clean_face's_outermost_heavy_atom_ang": -1.3, "binding_energy_eV": {"r²SCAN": 21.72, "HSE06": 21.72, "PBEsol": 21.38}, "shifts": [{"from": "the substrate's own line", "eV": {"r²SCAN": 0.16, "HSE06": 0.18, "PBEsol": 0.14}, "initial-state_part_in_r²SCAN_eV": 0.03, "final-state_part_in_r²SCAN_eV": 0.13}], "in_r²SCAN": {"bader_charge_without_and_with_the_hole_e": [2.68, 2.83], "range_of_the_like_atoms'_initial-state_shifts_from_this_one_eV": [0.0, 0.17], "correction_for_the_hole's_images_already_included_eV": 2.21}}, {"line": "O 1s", "atom": "O5", "which_is": "surface O bonded to 2 Hf, and to W of the species", "atoms_like_it_with_itself": 1, "bond_lengths_ang": {"Hf": [2.14, 2.3], "species W": [1.83]}, "height_over_the_clean_face's_outermost_heavy_atom_ang": 0.0, "binding_energy_eV": {"r²SCAN": 536.73, "HSE06": 536.8, "PBEsol": 536.78}, "shifts": [{"from": "the substrate's own line", "eV": {"r²SCAN": 1.24, "HSE06": 1.31, "PBEsol": 1.13}, "initial-state_part_in_r²SCAN_eV": 0.95, "final-state_part_in_r²SCAN_eV": 0.29}], "in_r²SCAN": {"bader_charge_without_and_with_the_hole_e": [-1.13, -0.72], "correction_for_the_hole's_images_already_included_eV": 2.49}}], "agreement_of_the_functionals": {"shifts_whose_sign_they_agree_on": 5, "shifts_whose_sign_they_disagree_on": 0, "their_mean_span": "0.10 eV, or 5% of the shifts' mean size"}, "clean_face's_top_atoms'_binding_energies_in_r²SCAN_eV": ["O bonded to 2 Hf, 0.0 Å deep: 534.35", "Hf bonded to 6 O, 1.4 Å deep: 21.67", "O bonded to 3 Hf, 0.5 Å deep: 535.17", "Hf bonded to 7 O, 1.4 Å deep: 21.33", "O bonded to 4 Hf, 2.2 Å deep: 535.37", "O bonded to 3 Hf, 1.0 Å deep: 535.04", "O bonded to 3 Hf, 2.5 Å deep: 535.28"], "structure": {"about": "In Å, with z along the outward normal. The atoms with lines are numbered, and the rest of the species and the slab's nearest atoms follow.", "cell_ang": [[11.87, 0.0, 0.0], [-4.945, 11.033, 0.0], [0.0, 0.0, 22.0]], "atoms": ["W1 0.00 0.00 0.00", "F2 0.56 1.74 -1.11", "F3 0.66 -1.72 0.29", "Hf4 1.02 2.43 -3.07", "O5 -0.35 -0.56 -1.70", "F -1.28 -0.78 1.08", "F -0.15 1.38 1.23", "F -1.83 0.83 -0.59", "F 1.83 0.25 0.20", "O -0.99 1.86 -3.13", "O 1.47 0.45 -3.69", "O -0.08 4.21 -2.78", "O 2.22 4.02 -3.85", "Hf 0.59 -1.53 -3.37", "Hf -2.23 0.35 -2.65", "O 3.03 2.04 -2.39", "O 0.69 2.41 -5.25", "O -1.22 -0.67 -4.15", "O -3.31 2.21 -2.24", "O -0.67 -3.06 -2.79", "O 2.35 -1.55 -2.25", "O -3.31 -1.60 -2.28", "Hf 1.84 0.60 -5.77", "Hf -2.10 3.70 -2.96", "Hf 1.99 4.01 -6.00", "Hf 1.13 5.89 -3.16", "Hf 4.12 3.95 -2.66", "Hf 3.55 0.03 -2.90", "O 3.12 2.16 -5.95"]}, "run_times": ["the ground state of a slab in VASP, in PBEsol and then r²SCAN and then HSE06, with its answer to a field (115 atoms): 3,240 s on 16 vCPUs (AMD EPYC).", "a core hole of a slab in VASP, in PBEsol and then r²SCAN and then HSE06, 5 runs (115 atoms): 2,072 to 2,755 s each on 16 vCPUs (AMD EPYC, Intel Xeon)."]}